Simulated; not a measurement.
{"material": "amorphous Hf₈₆Y₁₄ oxide", "family": "amorphous high-κ oxides", "design": {"base": "Hf", "second": "Y", "second_percent": 14, "third": null, "third_percent": 0, "fourth": null, "fourth_percent": 0, "nitrogen": 0}, "nominal_atomic_percent": {"Hf": 29.35, "O": 65.87, "Y": 4.78}, "method": "One cell of this glass, which learned potentials quenched from the melt and DFT then relaxed. One cell's values scatter about the glass's. Springs kept the hot anions from pairing. So fast a quench leaves more disorder than a real glass has, and the composition may really crystallise or unmix. VASP then calculated the cells in r²SCAN+rVV10 at one k-point, without spin. A cell counts as relaxed if no force is over 0.15 eV/Å. A learned potential proposes how the ions follow a strain or a field, and directions in which it slides are pinned. That can leave one cell's modulus a fifth too high. The moduli are Voigt's averages, an upper bound. Neighbours are counted within 1.32 times the cation's usual distance to its three nearest anions, and their means are over the cations. The mean bond length averages each kind of bond's median. The formation energy is from the elements' crystals and molecules, whose runs had their own cutoff and k-meshes, with no correction. The electrons' responses are plain r²SCAN's. The spectrum is of independent electrons on a finer mesh, with the empty bands raised by HSE06's shift. Tauc's line is fitted where α is 30,000 to 200,000 per cm, and no gap is given where it ends well below the cells' lowest transitions. The index is at 633 nm, from ε∞ in a finite field, with that spectrum's dispersion.", "check_against_measurements": {"summary": "Against measurements on dense films and bulk glasses of oxides and oxynitrides, this method's mean error, and its root-mean-square error in a change, were: density 1% low and 5% (45 cases); Young's modulus 18% low and 21% (29 cases); index 1% high and 3% (34 cases); dielectric constant κ 3% low and 37% (76 cases); Tauc gap 13% low and 23% (31 cases, and 1 with no value). Over amorphous materials of all sorts, they were 1% high and 2% for 50 bond lengths, and 1% high and 13% for 53 coordination numbers. No formation energy or thermal conductivity was compared.", "properties": {"density": {"bar": "met", "least_change_taken_as_resolved": "12%"}, "Young's modulus": {"bar": "missed, with an error in a change of 21% (23% among films), against a bar of 11% and 64% for predicting no change", "least_change_taken_as_resolved": "26%"}, "refractive index": {"bar": "missed, with an error in a change of 4.1% among films, against a bar of 3.5% and 19% for predicting no change", "least_change_taken_as_resolved": "7%"}, "dielectric constant κ": {"bar": "missed, with an error in a change of 37% (45% among films), against a bar of 15% and 90% for predicting no change", "least_change_taken_as_resolved": "57%"}, "Tauc gap": {"bar": "missed, with an error in a change of 23%, against a bar of 9% and 39% for predicting no change", "least_change_taken_as_resolved": "26%"}, "mean bond length": {"bar": "missed, with an error in a change of 2.7% among films, against a bar of 2% and 22% for predicting no change", "least_change_taken_as_resolved": "4%"}, "mean coordination number": {"bar": "missed, with an error in a change of 13% (15% among films), against a bar of 10% and 69% for predicting no change", "least_change_taken_as_resolved": "17%"}}}, "atoms_in_the_cell": {"Hf": 30, "O": 66, "Y": 4}, "density_g_per_cm3": 9.42, "youngs_modulus_gpa": 150.196, "mean_coordination": 6.647, "mean_bond_length_angstrom": 2.146, "formation_energy_ev_per_atom": -3.758, "static_dielectric_constant": 23.592, "refractive_index": 2.129, "tauc_gap_ev": 5.37, "bulk_modulus_gpa": 134.748, "shear_modulus_gpa": 57.142, "electronic_dielectric_constant": 4.401, "hse06_gap_between_levels_at_gamma_ev": 5.282, "failures": [], "structure_from_the_learned_potential": {"cubic_cell_side_angstrom": 10.655, "positions_angstrom": {"Hf": [[2.434, 2.089, 7.298], [8.794, 6.998, 3.159], [10.187, 6.973, 10.111], [3.862, 4.135, 0.142], [9.814, 0.372, 9.67], [0.099, 9.07, 1.62], [0.218, 4.106, 2.095], [5.306, 1.753, 2.724], [6.752, 6.8, 9.225], [3.523, 9.658, 2.453], [2.035, 1.479, 1.094], [5.423, 1.132, 6.27], [7.453, 4.031, 4.474], [3.691, 10.519, 9.219], [5.294, 6.44, 3.045], [8.502, 6.874, 6.631], [3.263, 7.626, 0.001], [9.158, 1.497, 2.698], [7.151, 9.99, 8.192], [8.223, 3.219, 7.743], [5.367, 4.636, 6.977], [0.15, 3.518, 9.408], [10.537, 3.992, 5.416], [3.128, 4.316, 4.509], [7.358, 4.1, 0.988], [4.576, 8.133, 6.563], [5.848, 2.014, 9.572], [1.128, 8.907, 7.792], [9.459, 9.816, 5.688], [6.652, 9.523, 4.084]], "O": [[7.428, 5.327, 2.786], [3.468, 4.025, 6.494], [0.508, 1.973, 2.382], [7.591, 5.788, 0.036], [7.875, 0.466, 9.973], [4.35, 1.637, 8.055], [5.015, 5.181, 1.431], [8.9, 6.815, 8.6], [1.503, 10.352, 2.174], [2.123, 3.606, 1.126], [9.137, 7.819, 1.203], [5.849, 5.409, 4.972], [3.999, 7.757, 1.948], [0.903, 7.007, 8.652], [7.46, 3.294, 9.687], [10.388, 8.485, 3.518], [5.524, 0.593, 4.369], [3.122, 9.907, 0.394], [3.37, 6.156, 3.93], [5.616, 10.598, 9.777], [1.262, 5.478, 5.774], [1.916, 3.636, 8.595], [4.555, 3.391, 3.531], [9.163, 10.158, 7.715], [9.99, 4.372, 7.691], [6.776, 7.915, 7.27], [3.646, 1.873, 10.44], [5.442, 10.269, 2.137], [0.046, 9.189, 9.687], [0.663, 1.693, 10.274], [6.815, 7.868, 2.667], [10.608, 5.069, 0.046], [6.894, 1.465, 7.821], [3.02, 5.745, 10.02], [5.175, 8.185, 4.689], [5.007, 3.981, 9.023], [7.26, 10.347, 5.939], [3.395, 1.372, 5.684], [8.212, 8.219, 4.868], [1.259, 7.655, 0.784], [1.931, 0.313, 8.198], [4.992, 9.935, 7.343], [10.238, 7.923, 6.449], [9.646, 2.067, 8.531], [7.254, 5.175, 7.541], [9.158, 3.188, 1.172], [9.532, 3.496, 3.648], [2.543, 7.825, 6.523], [5.773, 2.696, 0.885], [6.136, 3.037, 5.958], [1.394, 3.811, 3.822], [9.896, 0.641, 4.378], [7.246, 2.552, 3.051], [4.601, 6.395, 7.569], [7.894, 10.488, 2.845], [3.351, 1.17, 2.686], [8.66, 3.051, 5.826], [5.217, 7.583, 10.175], [10.471, 5.911, 2.869], [0.923, 2.397, 6.034], [7.54, 8.605, 9.62], [8.835, 5.611, 5.077], [2.657, 9.303, 4.175], [9.672, 0.072, 1.094], [3.018, 8.63, 8.828], [0.793, 10.009, 6.054]], "Y": [[2.348, 5.738, 7.739], [7.143, 9.519, 0.869], [1.55, 0.694, 4.402], [1.447, 7.449, 4.613]]}}, "structure_relaxed_by_dft": {"cubic_cell_side_angstrom": 10.605, "positions_angstrom": {"Hf": [[2.418, 2.1, 7.293], [8.762, 6.966, 3.158], [10.086, 6.943, 10.067], [3.862, 4.082, 0.125], [9.736, 0.378, 9.625], [0.089, 9.038, 1.597], [0.235, 4.094, 2.078], [5.276, 1.744, 2.687], [6.726, 6.778, 9.166], [3.485, 9.602, 2.474], [2.024, 1.445, 1.084], [5.386, 1.139, 6.238], [7.417, 3.99, 4.43], [3.654, 10.466, 9.173], [5.276, 6.391, 3.039], [8.446, 6.839, 6.578], [3.251, 7.586, 0.02], [9.109, 1.487, 2.65], [7.114, 9.925, 8.122], [8.168, 3.205, 7.685], [5.339, 4.625, 6.961], [0.116, 3.499, 9.384], [10.477, 3.97, 5.376], [3.105, 4.263, 4.513], [7.323, 4.099, 0.966], [4.521, 8.101, 6.506], [5.864, 1.946, 9.546], [1.094, 8.862, 7.757], [9.425, 9.77, 5.628], [6.615, 9.485, 4.046]], "O": [[7.411, 5.305, 2.763], [3.449, 4.001, 6.501], [0.504, 1.964, 2.352], [7.625, 5.791, 0.021], [7.791, 0.524, 9.962], [4.327, 1.615, 8.032], [5.04, 5.154, 1.394], [8.857, 6.789, 8.525], [1.489, 10.294, 2.206], [2.131, 3.58, 1.127], [9.096, 7.761, 1.222], [5.849, 5.416, 4.96], [3.965, 7.708, 1.963], [0.874, 6.974, 8.626], [7.431, 3.295, 9.631], [10.311, 8.477, 3.518], [5.525, 0.618, 4.34], [3.089, 9.892, 0.417], [3.356, 6.098, 3.921], [5.591, 10.479, 9.699], [1.284, 5.419, 5.74], [1.909, 3.621, 8.607], [4.594, 3.402, 3.535], [9.133, 10.087, 7.685], [9.939, 4.35, 7.65], [6.727, 7.898, 7.234], [3.645, 1.845, 10.392], [5.392, 10.219, 2.13], [0.027, 9.135, 9.689], [0.661, 1.677, 10.207], [6.78, 7.824, 2.643], [10.579, 5.065, 0.065], [6.867, 1.442, 7.768], [3.052, 5.723, 9.969], [5.134, 8.155, 4.636], [5.01, 3.948, 8.965], [7.237, 10.295, 5.899], [3.381, 1.426, 5.643], [8.149, 8.165, 4.841], [1.278, 7.624, 0.801], [1.903, 0.306, 8.165], [4.944, 9.897, 7.267], [10.204, 7.87, 6.385], [9.58, 2.051, 8.48], [7.224, 5.176, 7.517], [9.14, 3.187, 1.12], [9.477, 3.486, 3.604], [2.505, 7.78, 6.503], [5.727, 2.704, 0.867], [6.131, 3.038, 5.955], [1.391, 3.731, 3.809], [9.838, 0.654, 4.338], [7.218, 2.54, 2.979], [4.589, 6.387, 7.557], [7.844, 10.431, 2.786], [3.325, 1.182, 2.693], [8.619, 3.01, 5.772], [5.251, 7.62, 10.187], [10.485, 5.894, 2.932], [0.9, 2.382, 6.041], [7.577, 8.569, 9.555], [8.802, 5.562, 5.051], [2.632, 9.256, 4.201], [9.646, 0.096, 1.08], [3.0, 8.574, 8.802], [0.78, 9.988, 6.036]], "Y": [[2.324, 5.718, 7.727], [7.02, 9.399, 0.836], [1.534, 0.731, 4.385], [1.416, 7.38, 4.572]]}}, "run_times": ["melt and quench on the learned potential PET-MAD-S 1.6 (with VASP's single points, to correct its pressure), 2 runs (97 to 102 atoms): 10,647 to 11,599 s each on 4 vCPUs (AMD EPYC).", "r²SCAN+rVV10 relaxation in VASP, 6 runs (97 to 102 atoms): 313 to 555 s each on 16 vCPUs (AMD EPYC, Intel Xeon).", "r²SCAN response to a field in VASP, 4 runs (97 to 102 atoms): 929 to 1,906 s each on 16 vCPUs (AMD EPYC, Intel Xeon).", "r²SCAN+rVV10 force constants in VASP, 4 runs (97 to 102 atoms): 666 to 881 s each on 16 vCPUs (AMD EPYC).", "r²SCAN+rVV10 elastic constants in VASP, 5 runs (97 to 102 atoms): 774 to 1,457 s each on 16 vCPUs (AMD EPYC, Intel Xeon).", "HSE06 levels in VASP, 4 runs (97 to 102 atoms): 176 to 329 s each on 16 vCPUs (AMD EPYC, Intel Xeon).", "r²SCAN optical spectrum in VASP, 4 runs (97 to 102 atoms): 344 to 603 s each on 16 vCPUs (AMD EPYC, Intel Xeon).", "melt and quench on the learned potential PET-MAD-S 1.6, 4 runs (97 to 102 atoms): 3,846 to 8,044 s each on 4 vCPUs (AMD EPYC, Intel Xeon).", "r²SCAN+rVV10 elastic constants in VASP, with no result: 937 s on 16 vCPUs (AMD EPYC)."]}